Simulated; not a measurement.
{"formula": "Ag3Sn3Se8", "space_group": "R-3m", "property": "plasma frequency and Fermi velocity", "method": {"name": "r²SCAN+rVV10", "program": "The DFT code and BoltzTraP2 26.3.1", "known_error": "In our tests on 28 metals, its plasma frequencies missed the measured ones by 13% in the median and were mostly too high, most of all in the magnets Fe and FeSn, at 1.7 and 2.6 times the measured."}, "notes": ["BoltzTraP2 interpolated the bands from 489 irreducible k-points. The sums over the Fermi surface are at 300 K, without spin–orbit coupling. The plasma frequency is Drude's, unscreened. All electrons are taken to have one mean free path λ, which isn't calculated. Correlations that make electrons heavier are left out.", "These are the figures of the magnetic order that is given, and can change much with that order."], "caution": "The crystal's structure or ground state is in some doubt; see the notes after the results.", "values": {"plasma_frequency_eV": 1.31, "rms_fermi_velocity_1e5_m_per_s": 1.78, "resistivity_times_mean_free_path_1e-16_ohm_m2": 58.3, "lowest_plasma_frequency_eV": 1.28, "highest_plasma_frequency_eV": 1.32, "resistivity_times_mean_free_path_along_best_axis_1e-16_ohm_m2": 56.5, "resistivity_times_mean_free_path_along_worst_axis_1e-16_ohm_m2": 62.5, "spin_polarisation_of_current_percent": -21}, "structure": {"cell": {"a": 7.96, "c": 19.412}, "sites": [["Ag", "3a", 0, 0, 0], ["Ag", "6c", 0, 0, 0.3878], ["Sn", "9d", 0.5, 0, 0.5], ["Se", "6c", 0, 0, 0.2473], ["Se", "18h", 0.1539, 0.8461, 0.0871]], "relaxed_in": "r²SCAN+rVV10", "starting_structure": "a calculated one from the Alexandria database"}, "ground_state": {"method": "r²SCAN+rVV10", "program": "dft", "energy_above_hull_meV_per_atom": 32, "magnetic_order": "ferromagnetic", "kind_of_order_is_decided_in_this_method": false}, "notes_on_the_results": {"notes": ["The plasma frequency is 1.32 eV in the ab plane and 1.28 along c, with a root mean square of 1.31.", "The resistivity times λ is 56.5 × 10⁻¹⁶ Ω m² in the ab plane and 62.5 along c, with a harmonic mean of 58.3.", "The mean plasma frequency is 0.82 eV for the majority spin and 1.01 eV for the minority spin, which add in squares. In these sums the two spins have 0.15 and 0.37 states per eV and atom, with root-mean-square velocities of 2.07 and 1.64 × 10⁵ m/s. With one relaxation time, the current's spin polarisation is 21%, in favour of the minority spin.", "The remaining notes are on the crystal's structure and ground state.", "The magnetic order is undecided, since a rougher run with opposed spins, which are slight within the atomic spheres, ended near or below parallel spins and wasn't followed up. DFT often gives a metal weak moments that the real one lacks, so this one's may not be real."]}, "run_times": {"this_property": ["r²SCAN+rVV10 single point with band energies, 7 runs (14 atoms, 7×7×7 k-mesh, spin-polarised): from 29 s (bands at 32 k-points) to 76 s (bands at 320 k-points) on 16 vCPUs (AMD EPYC), summing to 6.8 min.", "BoltzTraP2, band interpolation and Boltzmann transport, 4 runs (14 atoms, 9 bands): from 3 s (32 irreducible k-points) to 4 s (489 irreducible k-points) on 4 vCPUs (Intel Xeon), summing to 13 s.", "Together these used 1.8 vCPU-hours."]}}